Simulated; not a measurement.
{"step": "cod* + O* → cyclo[CCH2CH2CHCHCH2CH2CH]* + OH*", "abbreviations": {"cod": "1,5-cyclooctadiene, C8H12"}, "face": "Rh(100)", "about": "Part of a network of reactions for the thermal atomic layer deposition of Rh on itself. The slab was cut from the crystal at rev-vdW-DF2's lattice (a = 3.811 Å), and is 7.6 Å thick, with its lowest 60% of atoms held. In rev-vdW-DF2 its surface energy is 14% above that of the lowest face that was tried, (111). In rev-vdW-DF2's tests of this slab with Cl, CO and an adatom, a finer k-mesh than the energies' moved an energy of adsorption by up to 0.01 eV (0.6%), a wider cell (where the site was the same) by 0.007 eV (0.4%), and more held layers by 0.02 eV (1.1%), where the percentages are of those energies' mean size.", "method": "Plane-wave PAW DFT in our DFT code. rev-vdW-DF2 made the structures and vibrations, from starts that learned potentials proposed, and r²SCAN+rVV10, optB88-vdW and RPBE are single points on those structures. optB88-vdW is close kin to rev-vdW-DF2, so their agreement shows little, and RPBE has no dispersion, so it binds large fragments too weakly. A star marks what is adsorbed. Each fragment is alone in its cell on a clean face, where a film that grows is crowded and rough. Energies are electronic, with no zero-point energy unless they say so. The slab is Rh80, with its lowest 48 atoms held, in a cell of 1.16 nm² by 25 Å, with a dipole correction. Its k-mesh is 2×2 shifted for structures and 3×3 for energies, which are extrapolated from a Gaussian smearing of 0.2 eV. Each energy had a search for lower electronic states. rev-vdW-DF2's also tested for a magnet, and the other methods have spin only where it found one. Wavenumbers are with the slab held still, so by the reduced mass the stretch of a bond to one of its atoms is too low, by up to about half where that atom is much the lighter. Reactants and products are each at their lowest found, and apart, from runs that aren't among those timed here. Atoms count as bonded within 1.22 times the sum of their covalent radii plus 0.1 Å, and hollows of different stacking aren't told apart.", "search": "The learned potential PET-MAD began 18 scans and 40 guesses with the bonds half made, and refined the lowest, which it also tried at 24 other places. Another learned potential climbed from 32 copies of the lowest tops. DFT tried 3 of the lowest paths, and a lower one may exist. Moves between sites and conformers are taken to be faster than the step. One calculator jumped between all these structures, which is the likely cause of any warning on its trajectory's energy.", "known_errors": ["Against 15 barriers of small molecules on Ru, Rh, Ir and NiAl, derived from measurements (three are those of functionals that match molecular beams, one of them RPBE), the mean absolute error was 0.41 eV (46% of the mean size) in rev-vdW-DF2, 0.50 (55%) in r²SCAN+rVV10, 0.35 (39%) in optB88-vdW and 0.16 (18%) in RPBE. On average rev-vdW-DF2 put the 7 from the gas 0.56 eV (77%) too low, the 5 splittings on the surface 0.29 eV (31%) too low and the 3 recombinations 0.28 eV (22%) too high. In rev-vdW-DF2, 29 differences between them of over 0.2 eV (0.87 on average) were 58% off, and 86% had the right sign. So rev-vdW-DF2 missed our pass mark (0.2 eV and 25%, with differences under 50% off and 85% right in sign). RPBE met it. Trends between faces are barely tested. No measured case had a halogen, a precursor or a large ligand, or was on Mo or a silicide.", "A random 162 steps were searched again on PET-MAD alone, about three times as hard and from another seed. In rev-vdW-DF2 its top was over 0.1 eV lower (about 14% of a typical barrier) in 24, and that much higher in 11. Only 10 of the lower ones were converged saddles that lead to the products, and those were at most 0.5 eV lower.", "As a test of the program alone, VASP made r²SCAN+rVV10 single points on the same structures for 1099 steps of smaller fragments without spin. Its barriers differed from our DFT code's by a mean 0.004 eV (0.6% of their mean size), and by at most 0.03."], "outcome": "The top is a saddle that was converged on DFT's forces, with a negative curvature along its mode. DFT relaxations from its two sides gave the structures before and after it. Those could stop at 0.05 eV/Å, so either may be a shelf and no true minimum.", "top_above_the_reactants_eV": {"rev-vdW-DF2": 0.88, "r²SCAN+rVV10": 0.95, "optB88-vdW": 0.93, "RPBE": 0.92, "range": "0.07 eV, 8% of their mean size (0.07 eV without RPBE)"}, "reaction_energy_eV": {"rev-vdW-DF2": -0.4, "r²SCAN+rVV10": -0.5, "optB88-vdW": -0.3, "RPBE": -0.35, "range": "0.20 eV, 52% of their mean size (0.20 eV without RPBE)", "signs": "agree"}, "rates": {"about": "By transition-state theory, at kT/h over the highest in free energy of the top and the two sides, with no tunnelling, diffusion or count of equivalent paths. Where two fragments meet, a constant is per site, and is to be multiplied by both coverages. The adsorbate's atoms vibrate harmonically on a rigid slab, with imaginary modes and those under 50 cm⁻¹ raised to that, which understates the entropy of what is loosely bound.", "°C": [200, 300, 400], "forward": {"rev-vdW-DF2_zero_point_change_to_the_top_eV": -0.13, "rev-vdW-DF2_prefactor_over_the_top_at_300_°C_per_s": "2.2e+12", "log10_rate_constant_per_s": {"rev-vdW-DF2": [4.2, 5.7, 6.7], "r²SCAN+rVV10": [3.5, 5.1, 6.2], "optB88-vdW": [3.8, 5.3, 6.4], "RPBE": [3.8, 5.3, 6.4], "range": [0.7, 0.6, 0.5], "range_without_RPBE": [0.7, 0.6, 0.5]}}, "backward": {"rev-vdW-DF2_zero_point_change_to_the_top_eV": -0.12, "rev-vdW-DF2_prefactor_over_the_top_at_300_°C_per_s": "6.0e+12", "log10_rate_constant_per_s": {"rev-vdW-DF2": [0.4, 2.6, 4.1], "r²SCAN+rVV10": [-1.4, 1.1, 2.8], "optB88-vdW": [1.0, 3.1, 4.5], "RPBE": [0.4, 2.6, 4.2], "range": [2.4, 2.0, 1.7], "range_without_RPBE": [2.4, 2.0, 1.7]}}}, "in_rev-vdW-DF2": {"apart": {"cod*": "C to 1 Rh (×4)", "O*": "O to 4 Rh", "cyclo[CCH2CH2CHCHCH2CH2CH]*": "C to 2 Rh (×3); H to 1 Rh; C to 1 Rh", "OH*": "O to 2 Rh"}, "along_the_path": {"before": {"eV_against_the_top_on_the_structures_mesh": -0.7, "parting_C13–H14_Å": 1.11, "forming_H14–O21_Å": 2.4, "bonded": "C to 1 Rh (×4); O to 2 Rh"}, "top": {"eV_against_the_top_on_the_structures_mesh": 0.0, "parting_C13–H14_Å": 1.38, "forming_H14–O21_Å": 1.25, "bonded": "C to 1 Rh (×4); O to 2 Rh"}, "after": {"eV_against_the_top_on_the_structures_mesh": -0.62, "parting_C13–H14_Å": 2.54, "forming_H14–O21_Å": 0.98, "bonded": "C to 1 Rh (×4); O to 2 Rh"}}, "at_the_top": {"bonds_to_the_slab_Å": {"C1–Rh(s)": [2.16], "C3–Rh(s)": [2.12], "C11–Rh(s)": [2.15], "C13–Rh(s)": [2.08], "O21–Rh(s)": [1.98, 2.0]}, "own_bonds_Å": {"C1–C3": 1.47, "C3–C5": 1.52, "C5–C8": 1.54, "C8–C11": 1.51, "C11–C13": 1.43, "C13–H14": 1.38, "C13–C15": 1.51, "C1–C18": 1.52, "C15–C18": 1.55, "H14–O21": 1.25}, "bader_charge_e": -0.75, "bader_charges_e": {"C1": -0.1, "C3": -0.1, "C5": 0.04, "C8": 0.05, "C11": -0.12, "C13": -0.27, "C15": 0.03, "C18": 0.05, "O21": -0.84}, "work_function_eV": {"clean": 5.37, "with_it": 4.45}, "d_band_centre_of_the_bonded_atoms_when_clean_eV": -1.69, "largest_move_of_a_slab_atom_Å": 0.12, "wavenumbers_cm-1": "1450i 88 92 134 161 165 175 221 263 268 312 343 370 411 456 480 501 517 619 646 698 756 760 800 810 837 856 936 954 973 994 1017 1044 1102 1150 1158 1170 1186 1214 1223 1255 1263 1291 1302 1317 1325 1336 1361 1398 1403 1416 1434 2692 2786 2818 2860 2867 2881 2893 2906 2911 2967 2969", "structure_Å": "C1 0.00 0.00 2.11; H2 -0.49 -1.00 2.15; C3 1.46 -0.15 2.03; H4 1.73 -1.24 1.99; C5 2.45 0.56 2.94; H6 3.46 0.38 2.52; H7 2.44 0.02 3.91; C8 2.30 2.06 3.22; H9 1.68 2.20 4.13; H10 3.30 2.45 3.47; C11 1.70 2.95 2.15; H12 2.27 3.91 2.06; C13 0.29 3.09 1.96; H14 0.29 4.45 1.79; C15 -0.72 2.45 2.87; H16 -0.67 2.98 3.85; H17 -1.74 2.66 2.49; C18 -0.62 0.92 3.15; H19 -1.64 0.56 3.34; H20 -0.06 0.77 4.09; O21 0.58 5.62 1.49; Rh(s) -0.66 0.31 0.07; Rh(s) 1.99 0.29 0.02; Rh(s) 2.07 2.93 0.04; Rh(s) -0.64 3.01 0.10; Rh(s) -0.79 5.75 0.06; Rh(s) 2.03 5.72 0.11"}}, "run_times": ["a search for a fragment's poses with the learned potential PET-MAD (100 atoms): 699 s on 16 vCPUs (AMD EPYC).", "a search for a step's saddles with the learned potential PET-MAD (101 atoms): 2,400 s on 16 vCPUs (Intel Xeon).", "rev-vdW-DF2 search for a saddle and its ends in our DFT code, with the learned potential PET-MAD choosing the steps, 2 runs (101 atoms): 1,107 to 1,251 s each on 16 vCPUs (Intel Xeon).", "rev-vdW-DF2 relaxation of a slab in our DFT code (80 atoms): 67 s on 16 vCPUs (Intel Xeon).", "rev-vdW-DF2 single point on a slab in our DFT code, with a search for lower electronic states, 3 runs (80 to 101 atoms): 36 to 561 s each on 16 vCPUs (AMD EPYC, Intel Xeon).", "r²SCAN+rVV10 single point on a slab in our DFT code, with a search for lower electronic states, 2 runs (80 to 101 atoms): 157 to 276 s each on 16 vCPUs (AMD EPYC, Intel Xeon).", "optB88-vdW single point on a slab in our DFT code, with a search for lower electronic states, 2 runs (80 to 101 atoms): 97 to 129 s each on 16 vCPUs (Intel Xeon).", "RPBE single point on a slab in our DFT code, with a search for lower electronic states, 2 runs (80 to 101 atoms): 63 to 153 s each on 16 vCPUs (AMD EPYC, Intel Xeon).", "searches for saddles and their ends with a learned potential, and not DFT (101 atoms): 14 s on one shared H100.", "rev-vdW-DF2 force constants of an adsorbate by finite differences in our DFT code, 4 runs (101 atoms): 732 to 1,371 s each on 16 vCPUs (AMD EPYC, Intel Xeon)."]}